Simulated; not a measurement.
{"material": "amorphous SiO₂/largely crystalline HfO₂ with an oxide layer of 75% Ra and 25% Ta", "family": "dipole layers between amorphous silica and largely crystalline hafnia", "design": {"dopant": "Ra", "codopant": "Ta", "share": 25}, "added_cations_1e14_per_cm2": {"Ra": 5.44, "Ta": 1.81}, "method": "Learned potentials made this structure. NEP89 quenched the two films, and PET-MAD relaxed them, and then, with every mass set to 25 u, melted the middle of the stack at 5000 K, held it at 3200 K for 4.5 ps, cooled it to 1400 K in 9 ps and then to 100 K, and relaxed it. r²SCAN at 500 eV (PAW, Γ point, dipole correction) then relaxed it for up to 12 steps, towards 0.12 eV/Å. Atoms tagged 0 stayed where the potentials put them, and those tagged 2 moved as one body. The undoped stacks' and crystalline oxides' values were calculated beforehand in the DFT code, with the same PAW files. A threshold shift is the vacuum step of a blank, which is the same stack with a layer of HfO₂, less this stack's.", "check_against_measurements": "This method missed its check: for six elements, differences between mean shifts were 0.32 V off, where 0.25 was allowed and predicting no change gives 0.44. That supports a large change's direction, and not its size. The other quantities are unchecked. No measured shift was compared for Ra.", "limits": "There is no silicon channel, gate metal or fixed charge, and the layer was put at the interface by hand. The potentials have no explicit long-range electrostatics. PET-MAD's energies favour large dipoles more than r²SCAN's do, so it probably exaggerates differences between layers. The slab's free faces can set its gap. The melt's height is fixed by an assumed volume for each oxide, which the added thickness mostly repeats.", "note": "This is one small glass. Its step scatters from glass to glass by 0.6 to 1.2 V, depending on the layer, so only the mean of many is a prediction. A state's shares are as the DFT code divides it among the atoms, and another division would give other shares.", "zero_of_the_shifts": "The blank only adds HfO₂ to HfO₂, which should shift nothing, yet its vacuum step lies 0.26 ± 0.05 V from that of the stack with no layer, for an unknown cause. So the zero of these shifts is unsure by about that much, and those from the blank were mostly more negative than the measured ones.", "threshold_shift_of_all_cells_V": {"mean": -0.951, "standard_error": 0.089, "cells": 128, "mean_from_the_stack_with_no_layer": -0.686}, "r2SCAN": {"vacuum_step_hafnia_less_silica_eV": -0.781, "slab_gap_eV": 3.991, "highest_filled_state_shares": {"Si": 0.05, "O": 0.94, "Hf": 0.0, "Ra": 0.01, "Ta": 0.0}, "lowest_empty_state_shares": {"Si": 0.06, "O": 0.62, "Hf": 0.15, "Ra": 0.14, "Ta": 0.03}, "threshold_shift_V": -1.301, "largest_force_left_eV_per_angstrom": 0.11, "dopants": {"Ra": {"effective_coordination_number": 5.78, "oxygen_bond_angstrom": 2.769, "share_of_its_oxygens_on_Si": 0.44, "share_of_its_oxygens_on_Hf": 0.41}, "Ta": {"effective_coordination_number": 3.95, "oxygen_bond_angstrom": 1.853, "share_of_its_oxygens_on_Si": 0.12, "share_of_its_oxygens_on_Hf": 0.38}}, "Si_O_Si_bridges": 45, "oxygens_on_one_Si": 6, "O_O_bonds": 0}, "structure_from_the_learned_potentials": {"cell_angstrom": [10.5, 10.5, 30.0], "elements": "Si Si Si O O Si O Si O O O O O Si O Si O Si O O O Si O O Si O O O O O Si Si Si O Si Si O Si O O O O Si O Si O O O O O Si Si O O O Si Si O O O Si O O Si O O O O O O O O Hf O O O Hf O O O O O O O O O O O Hf Hf O O O O Hf O Hf Hf Hf Hf Hf O O O O Hf O Hf O Hf Hf O O O O Hf O O Hf O Hf Hf Hf O O Hf Hf O Hf Hf O O O O Hf O O O O O O O O O O Ra O Ra Ra O O Ta O Ra O O O O Ra O O Ra Ta", "tags": "1000001001111010101000100000111111001100000110100011111111101111011010001222122122122221111112211121212112121222112111222112211122122121112212211111111111111111111", "positions_angstrom": [[4.446, 6.406, 11.817], [4.351, 6.326, 8.827], [2.448, 8.462, 7.978], [2.838, 4.144, 6.138], [7.627, 9.33, 5.28], [5.653, 1.527, 7.727], [5.014, 0.877, 9.078], [7.677, 0.293, 5.974], [6.146, 0.677, 6.408], [4.005, 5.799, 15.627], [5.465, 9.162, 10.327], [3.805, 6.275, 10.343], [4.126, 7.916, 12.313], [7.079, 5.138, 6.08], [7.588, 10.382, 10.967], [1.261, 4.443, 6.388], [0.71, 4.638, 12.163], [0.442, 7.311, 6.328], [3.249, 10.115, 10.974], [1.574, 8.473, 6.594], [0.241, 3.421, 5.586], [9.214, 2.897, 5.903], [8.759, 5.8, 12.113], [8.537, 1.519, 5.244], [8.112, 7.9, 5.91], [5.745, 7.101, 8.668], [7.882, 7.853, 7.531], [10.353, 6.924, 7.779], [9.707, 4.662, 9.798], [9.739, 0.675, 12.217], [0.683, 8.154, 10.398], [9.154, 0.074, 10.801], [7.472, 6.596, 11.469], [0.601, 6.562, 10.137], [7.291, 6.694, 8.52], [4.309, 4.074, 6.816], [5.83, 10.104, 12.929], [6.434, 9.466, 11.635], [3.362, 9.729, 8.326], [4.557, 2.524, 7.128], [8.149, 4.062, 5.518], [8.451, 0.153, 7.392], [8.473, 1.536, 8.261], [9.856, 9.081, 10.685], [4.265, 10.085, 9.67], [7.405, 5.312, 7.672], [1.363, 8.755, 9.126], [3.285, 7.091, 7.892], [7.002, 2.208, 8.33], [9.685, 7.836, 5.476], [2.934, 9.046, 12.199], [9.753, 4.618, 11.431], [7.974, 6.711, 9.944], [3.796, 5.476, 12.922], [9.074, 3.206, 11.863], [9.572, 2.126, 12.951], [1.651, 3.522, 12.988], [9.309, 1.133, 9.609], [0.468, 2.534, 13.657], [4.376, 4.826, 8.251], [3.85, 4.777, 14.405], [6.018, 5.954, 11.668], [2.262, 4.197, 14.396], [0.16, 5.623, 8.842], [0.984, 4.418, 8.007], [2.754, 2.679, 12.296], [2.613, 9.62, 13.641], [9.368, 2.627, 7.501], [8.514, 2.122, 14.181], [7.318, 6.586, 5.346], [1.026, 5.926, 5.75], [5.529, 4.662, 5.89], [1.198, 9.946, 20.698], [3.815, 6.416, 22.934], [6.303, 1.17, 24.693], [3.816, 9.916, 22.936], [6.59, 2.87, 20.635], [6.345, 6.417, 22.736], [1.098, 6.412, 22.757], [4.997, 9.964, 19.155], [6.302, 4.668, 24.69], [3.503, 1.162, 24.754], [5.211, 1.25, 21.024], [8.742, 8.164, 24.756], [1.057, 4.663, 24.713], [6.302, 8.173, 24.686], [9.072, 2.909, 22.942], [7.702, 8.182, 20.784], [6.486, 9.957, 20.595], [4.022, 7.962, 19.263], [5.224, 4.643, 21.123], [10.482, 4.664, 21.044], [10.486, 6.393, 19.043], [6.344, 9.923, 22.732], [2.354, 6.414, 24.337], [7.955, 2.897, 19.054], [1.303, 6.412, 20.581], [9.179, 4.602, 19.416], [10.19, 1.161, 23.236], [9.132, 1.154, 19.329], [7.595, 9.914, 24.321], [2.404, 8.354, 20.418], [1.099, 9.914, 22.756], [3.954, 8.358, 17.38], [2.467, 4.667, 21.024], [2.354, 2.912, 24.336], [0.063, 6.433, 15.418], [10.187, 4.661, 23.239], [5.209, 8.111, 21.024], [7.595, 6.414, 24.323], [2.354, 9.914, 24.337], [9.072, 9.912, 22.94], [10.456, 8.115, 21.076], [2.423, 0.987, 20.236], [6.347, 2.912, 22.734], [1.358, 2.895, 20.637], [7.738, 1.126, 20.835], [9.296, 8.162, 17.33], [7.595, 2.911, 24.323], [3.502, 8.164, 24.753], [4.934, 4.666, 23.217], [3.901, 4.686, 19.617], [6.65, 6.419, 20.616], [1.099, 2.908, 22.754], [3.818, 2.915, 22.938], [9.186, 8.217, 19.378], [4.008, 1.34, 18.948], [2.742, 6.266, 19.065], [4.932, 8.167, 23.215], [4.935, 1.166, 23.216], [2.696, 3.158, 19.005], [1.058, 8.165, 24.714], [8.741, 4.661, 24.754], [9.293, 4.556, 17.317], [10.188, 8.164, 23.239], [7.723, 4.671, 20.85], [10.46, 1.202, 21.096], [10.431, 9.948, 19.173], [1.059, 1.165, 24.714], [8.745, 1.16, 24.755], [0.002, 2.879, 19.162], [9.072, 6.413, 22.944], [3.501, 4.665, 24.752], [5.234, 3.059, 19.019], [3.444, 1.221, 17.131], [1.296, 2.908, 16.741], [6.559, 1.202, 16.266], [9.693, 8.192, 13.619], [6.346, 4.159, 16.662], [7.695, 6.449, 15.762], [4.961, 3.641, 14.533], [9.258, 6.37, 16.714], [7.997, 6.387, 18.924], [4.213, 1.224, 14.007], [7.851, 9.931, 18.95], [1.536, 8.256, 11.773], [8.392, 9.811, 15.109], [7.338, 8.089, 12.088], [6.401, 8.783, 16.686], [5.28, 6.273, 19.079], [9.41, 1.313, 17.153], [2.369, 7.768, 15.67], [8.266, 1.016, 15.717]]}, "structure_after_r2SCAN": {"cell_angstrom": [10.5, 10.5, 30.0], "elements": "Si Si Si O O Si O Si O O O O O Si O Si O Si O O O Si O O Si O O O O O Si Si Si O Si Si O Si O O O O Si O Si O O O O O Si Si O O O Si Si O O O Si O O Si O O O O O O O O Hf O O O Hf O O O O O O O O O O O Hf Hf O O O O Hf O Hf Hf Hf Hf Hf O O O O Hf O Hf O Hf Hf O O O O Hf O O Hf O Hf Hf Hf O O Hf Hf O Hf Hf O O O O Hf O O O O O O O O O O Ra O Ra Ra O O Ta O Ra O O O O Ra O O Ra Ta", "tags": "1000001001111010101000100000111111001100000110100011111111101111011010001222122122122221111112211121212112121222112111222112211122122121112212211111111111111111111", "positions_angstrom": [[4.407, 6.45, 11.836], [4.351, 6.326, 8.827], [2.448, 8.462, 7.978], [2.838, 4.144, 6.138], [7.627, 9.33, 5.28], [5.653, 1.527, 7.727], [4.999, 0.892, 9.068], [7.677, 0.293, 5.974], [6.146, 0.677, 6.408], [3.92, 5.686, 15.696], [5.433, 9.162, 10.292], [3.805, 6.28, 10.341], [4.102, 7.974, 12.292], [7.079, 5.138, 6.08], [7.543, 10.389, 10.859], [1.261, 4.443, 6.388], [0.649, 4.656, 12.161], [0.442, 7.311, 6.328], [3.22, 10.153, 10.954], [1.574, 8.473, 6.594], [0.241, 3.421, 5.586], [9.214, 2.897, 5.903], [8.734, 5.856, 12.114], [8.537, 1.519, 5.244], [8.112, 7.9, 5.91], [5.745, 7.101, 8.668], [7.882, 7.853, 7.531], [10.353, 6.924, 7.779], [9.678, 4.701, 9.786], [9.613, 0.708, 12.231], [0.672, 8.181, 10.393], [9.112, 0.091, 10.789], [7.442, 6.654, 11.485], [0.604, 6.583, 10.128], [7.291, 6.694, 8.52], [4.309, 4.074, 6.816], [5.768, 10.201, 12.853], [6.392, 9.516, 11.601], [3.362, 9.729, 8.326], [4.557, 2.524, 7.128], [8.149, 4.062, 5.518], [8.451, 0.153, 7.392], [8.473, 1.536, 8.261], [9.842, 9.11, 10.68], [4.244, 10.106, 9.672], [7.405, 5.312, 7.672], [1.345, 8.762, 9.104], [3.285, 7.091, 7.892], [7.002, 2.208, 8.33], [9.685, 7.836, 5.476], [2.906, 9.102, 12.188], [9.699, 4.657, 11.429], [7.945, 6.731, 9.952], [3.712, 5.575, 12.959], [8.992, 3.247, 11.817], [9.444, 2.181, 12.94], [1.558, 3.503, 12.972], [9.318, 1.152, 9.601], [0.33, 2.586, 13.672], [4.376, 4.826, 8.251], [3.798, 4.759, 14.388], [5.988, 6.01, 11.706], [2.224, 4.148, 14.366], [0.164, 5.632, 8.85], [0.984, 4.418, 8.007], [2.607, 2.638, 12.235], [2.556, 9.667, 13.62], [9.368, 2.627, 7.501], [8.353, 2.207, 14.13], [7.318, 6.586, 5.346], [1.026, 5.926, 5.75], [5.529, 4.662, 5.89], [0.92, 10.284, 20.715], [3.549, 6.752, 22.953], [6.036, 1.506, 24.712], [3.549, 10.251, 22.954], [6.294, 3.197, 20.637], [6.078, 6.752, 22.755], [0.831, 6.748, 22.776], [4.702, 10.303, 19.181], [6.035, 5.003, 24.709], [3.237, 1.498, 24.773], [4.929, 1.587, 21.063], [8.476, 8.5, 24.775], [0.791, 4.998, 24.732], [6.036, 8.508, 24.705], [8.806, 3.245, 22.961], [7.404, 8.51, 20.822], [6.184, 10.292, 20.603], [3.738, 8.304, 19.25], [4.932, 4.981, 21.133], [10.207, 5.0, 21.068], [10.204, 6.718, 19.06], [6.078, 10.259, 22.751], [2.088, 6.749, 24.356], [7.664, 3.225, 19.068], [1.031, 6.753, 20.58], [8.894, 4.912, 19.456], [9.923, 1.497, 23.255], [8.852, 1.483, 19.345], [7.329, 10.25, 24.34], [2.104, 8.694, 20.395], [0.833, 10.25, 22.775], [3.688, 8.667, 17.374], [2.197, 5.013, 21.033], [2.088, 3.247, 24.355], [-0.054, 6.743, 15.561], [9.92, 4.996, 23.258], [4.914, 8.448, 21.05], [7.329, 6.75, 24.342], [2.088, 10.249, 24.356], [8.805, 10.248, 22.959], [10.177, 8.444, 21.11], [2.136, 1.313, 20.256], [6.08, 3.248, 22.753], [1.085, 3.226, 20.641], [7.45, 1.465, 20.85], [8.967, 8.472, 17.408], [7.328, 3.246, 24.342], [3.236, 8.499, 24.772], [4.667, 5.001, 23.236], [3.62, 5.022, 19.607], [6.365, 6.74, 20.628], [0.833, 3.243, 22.773], [3.551, 3.25, 22.957], [8.887, 8.566, 19.425], [3.704, 1.683, 18.939], [2.456, 6.603, 19.069], [4.666, 8.503, 23.234], [4.668, 1.501, 23.235], [2.407, 3.49, 19.035], [0.792, 8.5, 24.733], [8.475, 4.996, 24.773], [9.07, 4.854, 17.371], [9.922, 8.499, 23.258], [7.435, 4.98, 20.894], [10.178, 1.53, 21.127], [10.147, 10.273, 19.206], [0.792, 1.501, 24.732], [8.478, 1.496, 24.774], [-0.284, 3.191, 19.201], [8.806, 6.749, 22.963], [3.235, 5.001, 24.77], [4.958, 3.381, 19.014], [3.13, 1.586, 17.15], [0.952, 3.2, 16.716], [6.351, 1.282, 16.17], [9.652, 8.388, 13.621], [6.234, 4.327, 16.636], [7.574, 6.694, 15.778], [4.979, 3.703, 14.405], [9.09, 6.68, 16.804], [7.72, 6.692, 18.99], [4.126, 1.298, 14.106], [7.565, 10.253, 18.999], [1.526, 8.283, 11.756], [8.334, 9.945, 15.16], [7.306, 8.156, 12.074], [6.225, 8.934, 16.723], [5.009, 6.632, 19.088], [9.138, 1.591, 17.177], [2.402, 7.728, 15.527], [8.086, 1.148, 15.698]]}, "run_times": ["melt and quench of 2 cells with the learned potential PET-MAD, 64 runs (163 atoms): 2,093 to 5,482 s each on 4 vCPUs (AMD EPYC, Intel Xeon).", "r²SCAN relaxation, 128 runs (163 atoms): 359 to 2,235 s each on 16 vCPUs (AMD EPYC, Intel Xeon).", "HSE06 single point, 4 runs (163 atoms): 521 to 1,198 s each on 16 vCPUs (AMD EPYC, Intel Xeon)."]}